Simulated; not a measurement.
{"formula": "NaCaIrH6", "space_group": "F-43m", "property": "surface energy and band edges", "of": {"face": "(3 3 1)", "terminations": ["2 H, with CaH at 0.75 Å beneath it as cut", "2 H, with NaH at 0.75 Å beneath it as cut"]}, "method": {"name": "r²SCAN on a slab", "program": "dft"}, "notes": ["The cut isn't flat, but goes round some atoms.", "The cut breaks 16.0 Ca–H (2.54 Å) and 16.0 Na–H (2.54 Å) bonds per nm², for the two new faces together.", "The slab's two sides differ, so its energy and stress are their means, and any pair of numbers is in the order of the terminations.", "The slab is bare and stoichiometric. A learned potential (PET-OMat) chose its cut.", "The values leave out spin–orbit coupling.", "The remaining notes are on the crystal's structure and ground state.", "The gap in r²SCAN is typically 20 to 30% too narrow, by our tests.", "With spin–orbit coupling a gap in r²SCAN is usually too narrow, so it needn't be nearer the real one than the gap without."], "caution": "Some of these results are doubtful; see the notes after them.", "values": {"mean_surface_energy_J_per_m2": null, "ionisation_energy_eV": null, "electron_affinity_eV": null}, "structure": {"cell": {"a": 7.175}, "sites": [["Na", "4a", 0, 0, 0], ["Ca", "4b", 0.5, 0.5, 0.5], ["Ir", "4c", 0.25, 0.25, 0.25], ["H", "24g", 0.0177, 0.25, 0.25]], "relaxed_in": "r²SCAN", "starting_structure": "a calculated one from the Materials Project", "slab": {"atoms": 99, "thickness_A": 18.1, "surface_cell": {"a": 5.07, "b": 11.34, "gamma": 77.1}}}, "ground_state": {"method": "r²SCAN", "program": "dft", "energy_above_hull_meV_per_atom": 0, "magnetic_order": "none"}, "notes_on_the_results": {"notes": ["Those differ slightly, which adds to the error of any difference between the runs, and can by itself fail a check.", "As cut, the slab has an electric field inside, from a polar cut or from charge that passes between its sides, and it wasn't relaxed. Another termination of this face needn't have one. Such a field tilts a slab's levels, and makes its energy depend on its thickness. So its figures are unreliable, and none is given as a value."], "on_the_method": {"known_error": "None applies, since it gives no value."}}, "run_times": {"this_property": ["The learned potential PET-OMat, first guess at the structure, which DFT may not use (9 atoms): 8 s on 4 vCPUs (AMD EPYC).", "The learned potential PET-OMat, screening and relaxations of candidate slabs, 3 runs (at most 128 atoms): from 72 s (1 face) to 3.7 min (8 faces) on 16 vCPUs, summing to 6.6 min.", "r²SCAN single point (45 atoms, 16 k-points, cell with vacuum): 63 s on 4 vCPUs (AMD EPYC).", "r²SCAN single point (45 atoms, 121 k-points, cell with vacuum): 39 s on 16 vCPUs (AMD EPYC).", "r²SCAN single point, 6 runs: from 8 s (9 atoms, 96 k-points) to 53 s (9 atoms, 1,936 k-points) on 4 vCPUs (AMD EPYC), summing to 2.4 min.", "r²SCAN single point, 2 runs (cell with vacuum): 19 s (63 atoms, 12 k-points) and 34 s (99 atoms, 8 k-points) on 16 vCPUs (AMD EPYC).", "r²SCAN relaxation in a fixed cell, 2 runs (12 k-points, cell with vacuum): 11 s (45 atoms, 5 steps) and 22 s (63 atoms, 2 steps) on 16 vCPUs (AMD EPYC).", "r²SCAN single point with band energies (63 atoms, 12 k-points, bands at 22 k-points, cell with vacuum): 48 s on 16 vCPUs (AMD EPYC).", "r²SCAN single point with band energies (9 atoms, 4×4×4 k-mesh, bands at 1 k-point): 5 s on 4 vCPUs (AMD EPYC).", "HSE06 single point with band energies (9 atoms, 4×4×4 k-mesh, bands at 1 k-point): 9 s on 16 vCPUs (AMD EPYC).", "HSE06 single point (45 atoms, 6 k-points, cell with vacuum): 37 s on 16 vCPUs (AMD EPYC).", "Together these used 3.0 vCPU-hours.", "These runs were for 3 cuts of its faces together."]}}